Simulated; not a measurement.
{"formula": "Sc12Ni5In", "space_group": "Immm", "property": "electric field gradients and quadrupole couplings", "method": {"name": "r²SCAN", "program": "our DFT code", "known_error": "In our tests on 74 crystals, 83 quadrupole couplings of various elements lay typically 10% from the measured ones, and within 25% four times in five, though small ones can be far off."}, "notes": ["The gradients are for atoms at rest. Vzz is the tensor's principal value of largest size. A coupling is the size of eQVzz/h, for the isotope's tabulated quadrupole moment Q (Stone, IAEA, INDC(NDS)-0833, 2021). A site's number counts its element's sites in the structure's order.", "Spin–orbit coupling is left out, which can move the gradients at and beside In. In our tests it moved some heavy elements' by next to nothing, and Bi's in Bi₂Se₃ by over half."], "caution": "Some of these results are doubtful; see the notes after them.", "values": {"sites": {"Sc1": {"Vzz_1e21_V_per_m2": 2.09, "asymmetry": 0.24, "isotope": "45Sc", "quadrupole_coupling_size_MHz": 11.1, "highest_NQR_line_MHz": 2.37}, "Sc2": {"Vzz_1e21_V_per_m2": -0.33, "asymmetry": 0.78, "isotope": "45Sc", "quadrupole_coupling_size_MHz": 1.76, "highest_NQR_line_MHz": 0.353}, "Sc3": {"Vzz_1e21_V_per_m2": -3.16, "asymmetry": 0.11, "isotope": "45Sc", "quadrupole_coupling_size_MHz": 16.8, "highest_NQR_line_MHz": 3.6}, "Ni1": {"Vzz_1e21_V_per_m2": -3.52, "asymmetry": 0.74, "isotope": "61Ni", "quadrupole_coupling_size_MHz": 13.8, "highest_NQR_line_MHz": 7.49}, "Ni2": {"Vzz_1e21_V_per_m2": 9.3, "asymmetry": 0.71, "isotope": "61Ni", "quadrupole_coupling_size_MHz": 36.4, "highest_NQR_line_MHz": 19.7}, "Ni3": {"Vzz_1e21_V_per_m2": -5.79, "asymmetry": 0.75, "isotope": "61Ni", "quadrupole_coupling_size_MHz": 22.7, "highest_NQR_line_MHz": 12.4}, "In": {"Vzz_1e21_V_per_m2": 4.83, "asymmetry": 0.31, "Vzz_axis": "along b", "isotope": "115In", "quadrupole_coupling_size_MHz": 90.1, "highest_NQR_line_MHz": 14.9}}}, "structure": {"cell": {"a": 8.739, "b": 8.793, "c": 9.226}, "sites": [["Sc", "8l", 0, 0.1953, 0.2204], ["Sc", "8m", 0.301, 0, 0.3235], ["Sc", "8n", 0.2852, 0.1832, 0], ["Ni", "2a", 0, 0, 0], ["Ni", "4g", 0, 0.356, 0], ["Ni", "4j", 0.5, 0, 0.1263], ["In", "2c", 0.5, 0.5, 0]], "relaxed_in": "r²SCAN", "starting_structure": "a calculated one from the Alexandria database"}, "ground_state": {"method": "r²SCAN", "program": "our DFT code", "energy_above_hull_meV_per_atom": 0, "magnetic_order": "none"}, "notes_on_the_results": {"notes": ["By Löwdin's projections, In's p orbital along the axis of Vzz holds 1.08 electrons, and the two across it 1.08 each on average. These counts move charge from anions to cations, so they compare only between sites with like neighbours, and to about 0.03 electron. In our tests an imbalance of under 0.2 electron followed the gradient poorly.", "The gradient at Ni1, Ni2 and Ni3 is less sure than the known error says. In our repeats of gradients over 0.3 × 10²¹ V/m² that passed our other checks, our DFT code's and VASP's sizes differed by over a quarter at 17 of 48 sites of Ni and 12 of 44 of Ir, against 4% of all others.", "At Sc1, Sc2, Sc3, Ni1, Ni2 and Ni3, a coarser mesh of k-points may change the gradient by up to a quarter, or by 0.04 × 10²¹ V/m² where it is small."]}, "run_times": {"this_property": ["Our DFT code, r²SCAN single point with electric field gradients, 2 runs (18 atoms): 18 s (256 k-points) and 40 s (576 k-points) on 16 vCPUs (AMD EPYC).", "Our DFT code, r²SCAN single point (18 atoms, 256 k-points): 29 s on 16 vCPUs (AMD EPYC).", "Together these used 23 vCPU-minutes."]}}